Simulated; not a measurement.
{"formula": "C2H3Cd2N3O5S", "space_group": "C2/c", "property": "orbital make-up of the electronic states", "method": {"name": "r²SCAN+rVV10, with Löwdin's projections of the states", "program": "our DFT code", "known_error": "In our tests on 61 crystals, our DFT code and VASP agreed within 0.05 eV on a centre and 1 point on a share nine times in ten, but another choice of orbitals often changes a share by 10 to 60% of itself, and typically moves a centre by 0.1 eV, or by 0.3 for an early metal's d and 0.7 for a metal's p."}, "notes": ["Our DFT code projects the states on free atoms' orbitals, made orthogonal by Löwdin's method, and our own script averages over energy, so counts and shares are approximate.", "A shell's centre is the mean energy of the middle 80% of its filled states, over all its element's atoms, and its marks are the means around their 10% and 90% points. Its count includes its share of the bonds, so a formally empty shell has one too.", "What a shell has below the lowest energy that is counted, as in the 2s bands of N, O and F, is left out, so its count can be short.", "In our tests against measurement (in arXiv:1505.05245 and arXiv:2007.11150), r²SCAN put the d states of Zn and Cd 1.6 to 3.2 eV too high.", "Energies are from the valence-band top, and states are counted down to −12 eV, or −17 for Cd 4d. A shell may have gaps between its marks, so its centre is a mean and needn't be a level. Weight in a distant band can pull a mark far out, and the centre too.", "The shares of the highest filled and the lowest empty state are means over any states that are degenerate with them. Those within 0.3 eV can differ, since a flatter band nearby can outweigh that state.", "The remaining notes are on the crystal's structure and ground state.", "The gap in r²SCAN+rVV10 is typically 20 to 30% too narrow, by our tests."], "caution": "Some of these results are doubtful; see the notes after them.", "structure": {"cell": {"a": 18.798, "b": 6.75, "c": 12.199, "beta": 110.74}, "sites": [["Cd", "8f", 0.0417, 0.1477, 0.3988], ["Cd", "8f", 0.1083, 0.4881, 0.7151], ["C", "8f", 0.221, 0.0668, 0.5571], ["C", "8f", 0.2285, 0.1617, 0.7252], ["O", "8f", 0.0186, 0.1703, 0.9555], ["O", "8f", 0.0213, 0.4966, 0.3862], ["O", "8f", 0.0738, 0.1914, 0.2386], ["O", "8f", 0.1032, 0.2519, 0.853], ["O", "8f", 0.1292, 0.381, 0.0488], ["N", "8f", 0.1545, 0.1488, 0.5453], ["N", "8f", 0.1593, 0.2102, 0.6545], ["N", "8f", 0.2304, 0.427, 0.3313], ["H", "8f", 0.1086, 0.0919, 0.231], ["H", "8f", 0.2339, 0.002, 0.4854], ["H", "8f", 0.25, 0.1927, 0.8179], ["S", "8f", 0.0696, 0.3261, 0.9378]], "relaxed_in": "r²SCAN+rVV10", "starting_structure": "a measured one from the Crystallography Open Database"}, "values": {"filled_shells": {"Cd 4d": {"electrons_per_atom": 10.0, "centre_eV": -5.92, "lower_mark_eV": -6.9, "upper_mark_eV": -4.2}, "C 2p": {"electrons_per_atom": 2.5, "centre_eV": -4.81, "lower_mark_eV": -9.6, "upper_mark_eV": -0.4}, "O 2p": {"electrons_per_atom": 5.0, "centre_eV": -2.99, "lower_mark_eV": -7.1, "upper_mark_eV": -0.5}, "N 2p": {"electrons_per_atom": 3.6, "centre_eV": -3.67, "lower_mark_eV": -9.2, "upper_mark_eV": -0.6}, "H 1s": {"electrons_per_atom": 0.6, "centre_eV": -6.09, "lower_mark_eV": -9.7, "upper_mark_eV": -3.8}, "S 3p": {"electrons_per_atom": 1.2, "centre_eV": -6.29, "lower_mark_eV": -7.5, "upper_mark_eV": -3.8}}, "shares_within_0.3_eV_of_the_valence_band_top_percent": {"O 2p": 51, "N 2p": 22, "C 2p": 13, "Cd 4d": 9, "the rest": 5}, "shares_within_0.3_eV_of_the_conduction_band_bottom_percent": {"H 1s": 6, "N 2p": 4, "O 2p": 3, "C 2p": 2, "the rest": 85}, "shares_of_the_highest_filled_state_percent": {"O 2p": 62, "N 2p": 18, "Cd 4d": 12, "C 2p": 2, "the rest": 6}, "shares_of_the_lowest_empty_state_percent": {"H 1s": 6, "N 2p": 3, "O 2p": 2, "C 2p": 2, "the rest": 86}}, "ground_state": {"method": "r²SCAN+rVV10", "program": "our DFT code", "energy_above_hull_meV_per_atom": 175, "magnetic_order": "none"}, "notes_on_the_results": {"notes": ["The rest of the states lies in shells that aren't named, such as most elements' outer s, or in no orbital, as between the atoms. At the conduction-band bottom it is so large that the named shells are a poor description. Most metals' empty p shells aren't projected on, so their neighbours' counts and shares take in part of that weight."]}, "run_times": {"this_property": ["Our DFT code, r²SCAN+rVV10 single point with density of states (64 atoms, 48 k-points, 405-point k-mesh for the density of states): 4.0 min on 16 vCPUs (AMD EPYC)."]}}